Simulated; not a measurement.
{"formula": "GaAl7N8", "space_group": "Cm", "property": "a dopant's or impurity's charge states, levels and formation energy", "of": {"defect": "Nb on Al's site", "site": ["Al", "4b", 0.2511, 0.2502, 0.5008]}, "series": ["Guests on Al's site in GaAl7N8 (Cm)", "Nb on Al's site in different crystals"], "results": {"r²SCAN": {"method": {"name": "r²SCAN supercell at one k-point, searched from several starting structures in PBEsol, corrected for its size, and set against HSE06's band edges, with the energies of the states that are stable or nearly so from a larger supercell of 128 atoms", "program": "VASP 6.6.1 for the supercells and the alignment of the band edges, and our DFT code for the host's permittivities, gap in HSE06 and competing phases, with our own scripts for the search, the relaxations and the size correction", "known_error": "As it's run here, against 33 measured levels of 4d and 5d metals on a site (21 in Si or Ge), this method was 0.18 eV off on average, or 14% of the gap (35% at worst), and mostly too high, where guessing mid-gap is 26% off. Any that it didn't find in the gap (5) count as at its edge. That passed our mark. The tests of the method as it's run here weren't blind: the calculation, and our rules for which values count, were refined after results on those cases had been seen, though nothing was fitted to them. Formation energies were checked only for 8 interstitial 3d metals in Si, and were 0.43 eV (16%) from measured ones on average, and mostly too low.", "formation_energies": "They are VASP's, all lowered by 0.04 eV, which is our DFT code's difference from it on single points at a charge of +2, each with its own elements. That is because VASP's PAW files here are lighter."}, "values": {"host_band_gap_in_HSE06_eV": 5.23, "stable_charges": [2, 1, 0, -1], "transition_levels": [{"charges": "+2/+1", "above_valence_band_eV": 2.86, "below_conduction_band_eV": 2.37}, {"charges": "+1/0", "above_valence_band_eV": 3.6, "below_conduction_band_eV": 1.62}, {"charges": "0/-1", "above_valence_band_eV": 5.18, "below_conduction_band_eV": 0.04}], "formation_energy_with_fermi_level_at_valence_band_top_eV": {"+2": -2.96, "+1": -0.1, "0": 3.51, "-1": 8.69, "-2": 14.28, "-3": 20.05}, "formation_energy_with_fermi_level_in_mid_gap_eV": 2.27, "growth_for_these_energies": {"favours_the_defect": "most", "chemical_potentials_from_elements_at_0_K_eV": {"Nb": -1.36, "Al": -1.97}, "in_equilibrium_with": ["solid NbN from the Materials Project", "solid AlN from the Materials Project"]}, "unpaired_electrons": {"+2": 0, "+1": 1, "0": 2, "-1": 3}}, "bader_charges": {"method": "Bader's partition of r²SCAN's density in our DFT code, on VASP's structures and spins, in units of e. They are usually much smaller than formal charges.", "by_the_cell's_charge": {"+2": {"guest": 2.42, "atom_that_it_replaces": 2.5, "nearest_neighbours": [{"element": "N", "count": 4, "mean_charge": -2.03, "in_the_perfect_crystal": -2.39}]}, "+1": {"guest": 2.1, "atom_that_it_replaces": 2.5, "nearest_neighbours": [{"element": "N", "count": 4, "mean_charge": -2.12, "in_the_perfect_crystal": -2.39}]}, "0": {"guest": 1.73, "atom_that_it_replaces": 2.5, "nearest_neighbours": [{"element": "N", "count": 4, "mean_charge": -2.2, "in_the_perfect_crystal": -2.39}]}, "−1": {"guest": 1.39, "atom_that_it_replaces": 2.5, "nearest_neighbours": [{"element": "N", "count": 4, "mean_charge": -2.25, "in_the_perfect_crystal": -2.39}]}}}, "second_code": {"method": "Our DFT code repeated the stable states in r²SCAN as single points on VASP's structures and spins, with its own PAW files and its own energies of the elements. It then searched each for a lower electronic state, with the spin free and the atoms held. The structures, the band edges, any change in a larger supercell and any hydrogen-like estimate are taken from the first calculation, so those aren't checked.", "levels_above_valence_band": {"(+2/+1)": {"VASP_eV": 2.86, "dft_eV": 2.87, "difference_as_percent_of_the_gap": 0.2}, "(+1/0)": {"VASP_eV": 3.6, "dft_eV": 3.6, "difference_as_percent_of_the_gap": 0.0}, "(0/−1)": {"VASP_eV": 5.18, "dft_eV": 5.19, "difference_as_percent_of_the_gap": 0.0}}, "formation_energy_from_the_elements_in_mid_gap": {"VASP_eV": 2.92, "dft_eV": 2.87, "difference_as_percent": -1.5}, "search_by_charge": {"+2": "It found no state more than 0.05 eV lower.", "+1": "It found no state more than 0.05 eV lower.", "0": "It found no state more than 0.05 eV lower.", "−1": "It found no state more than 0.05 eV lower."}}, "g0w0": {"method": "Our DFT code ran G₀W₀ from r²SCAN, without spin–orbit coupling, on the host's own cell, with a k-mesh of 3×3×3, and on the defect's closed shells, with the supercell's 64 sites and one k-point. A closed shell's quasiparticle gives the level with the atoms held, and our own code corrects that for the cell's size, taking its charge as a point. VASP's energy of the relaxation that follows is added where an electron leaves, and subtracted where one arrives. A level that takes several electrons at once is the mean of its steps. These levels weren't converged in the cell's size or checked against measurements, and a d or f level can depend strongly on the functional from which G₀W₀ starts.", "host's_gap_eV": 5.96, "levels": {"(+2/+1)": {"r²SCAN's_level_as_percent_of_HSE06's_gap": 55, "doubt": "Our DFT code warned of this quasiparticle, or it mixes several of r²SCAN's orbitals.", "G₀W₀'s_level_above_its_valence_band_eV": 3.04, "as_percent_of_its_gap": 51, "steps": [{"from_charge": 2, "to_charge": 1, "G₀W₀'s_level_with_the_atoms_held_eV": 3.77, "r²SCAN's_relaxation_energy_eV": 0.74, "change_in_a_larger_supercell_eV": 0.01}]}}}}, "HSE06": {"method": {"name": "HSE06 supercell at one k-point, with the atoms relaxed from where r²SCAN left them after a search in PBEsol, and corrected for its size, with r²SCAN's changes of energy in a larger supercell of 128 atoms", "program": "Our DFT code, after the semilocal runs in VASP 6.6.1, with our own scripts for the search, the relaxations and the size correction", "known_error": "As it's run here, against 33 measured levels of 4d and 5d metals on a site (21 in Si or Ge), this method was 0.12 eV off on average, or 10% of the gap (32% at worst), and mostly too high, where guessing mid-gap is 26% off. Any that it didn't find in the gap (6) count as at its edge. That passed our mark. The tests of the method as it's run here weren't blind: the calculation, and our rules for which values count, were refined after results on those cases had been seen, though nothing was fitted to them."}, "values": {"host_band_gap_eV": 5.23, "stable_charges": [2, 1, 0, -1], "transition_levels": [{"charges": "+2/+1", "above_valence_band_eV": 2.71, "below_conduction_band_eV": 2.52}, {"charges": "+1/0", "above_valence_band_eV": 3.5, "below_conduction_band_eV": 1.73}, {"charges": "0/-1", "above_valence_band_eV": 5.12, "below_conduction_band_eV": 0.1}], "capture_of_a_carrier": {"charge_before": 1, "captures": "hole", "zero_phonon_line_eV": 2.71, "relaxation_energy_eV": 0.79, "mean_phonon_energy_meV": 88, "huang_rhys_factor": 9.0, "classical_barrier_to_nonradiative_capture_eV": 1.16, "emission_peak_if_radiative_eV": 1.92, "emission_width_at_300_K_eV": 0.64}}}, "DD-RSH-CAM": {"method": {"name": "DD-RSH-CAM supercell at one k-point, with the atoms relaxed from where r²SCAN left them after a search in PBEsol, and corrected for its size, with r²SCAN's changes of energy in a larger supercell of 128 atoms", "program": "Our DFT code, after the semilocal runs in VASP 6.6.1, with our own scripts for the search, the relaxations and the size correction", "known_error": "As it's run here, against 31 measured levels of 4d and 5d metals on a site (21 in Si or Ge), this method was 0.17 eV off on average, or 13% of the gap (32% at worst), and mostly too high, where guessing mid-gap is 25% off. Any that it didn't find in the gap (6) count as at its edge. That passed our mark. It gave no value for 2 more. The tests of the method as it's run here weren't blind: the calculation, and our rules for which values count, were refined after results on those cases had been seen, though nothing was fitted to them."}, "values": {"host_band_gap_eV": 5.99, "stable_charges": [2, 1, 0, -1], "transition_levels": [{"charges": "+2/+1", "above_valence_band_eV": 3.19, "below_conduction_band_eV": 2.8}, {"charges": "+1/0", "above_valence_band_eV": 4.0, "below_conduction_band_eV": 1.99}, {"charges": "0/-1", "above_valence_band_eV": 5.69, "below_conduction_band_eV": 0.29}], "capture_of_a_carrier": {"charge_before": 1, "captures": "hole", "zero_phonon_line_eV": 3.19, "relaxation_energy_eV": 0.83, "mean_phonon_energy_meV": 89, "huang_rhys_factor": 9.3, "classical_barrier_to_nonradiative_capture_eV": 1.66, "emission_peak_if_radiative_eV": 2.35, "emission_width_at_300_K_eV": 0.66}}}}, "formation_energy_from_the_elements_in_mid_gap": {"about": "The guest comes from its element at 0 K, and any atom that it replaces returns to its own, so no compound limits their chemical potentials. The Fermi level is in the middle of HSE06's gap, and each method has its own lowest charge there. The elements have r²SCAN's structures and magnetic orders in each method, but for weak moments and moves worth under 0.05 eV, and any change that r²SCAN found in a larger supercell is added in each. Unless it's noted otherwise, the r²SCAN and rev-vdW-DF2 values are VASP's, shifted by our DFT code's difference from it on single points in r²SCAN. The HSE06 value comes from the same code and supercells as its levels, with no dispersion forces. The rev-vdW-DF2 value comes from single points in VASP on r²SCAN's structures and spins, at each charge within 0.5 eV of the lowest in r²SCAN. HSE06's and rev-vdW-DF2's formation energies haven't been checked against measurements. HSE06's value rests on elemental Nb, and a hybrid is poorly suited to a metal with partly filled d bands.", "r²SCAN": {"program": "VASP, shifted towards our DFT code", "charge": 2, "energy_eV": 2.87}, "HSE06": {"program": "our DFT code", "charge": 2, "energy_eV": 2.92, "by_charge_with_fermi_level_at_valence_band_top_eV": {"+2": -2.31, "+1": 0.4, "0": 3.9, "−1": 9.02}}, "rev-vdW-DF2": {"program": "VASP, shifted towards our DFT code", "charge": 2, "energy_eV": 3.06}, "agreement": {"on_the_sign": "they agree", "spread_eV": 0.19, "spread_as_percent_of_the_mean_size": 6}}, "explaining_quantities": {"about": "These are for the first supercell, and the charges that came out stable, except those whose energy is only an estimate. Each functional relaxes from the last one's structure, and stops once it's predicted to gain under 8 meV more (16 in r²SCAN, after its first step), so distances may be a few hundredths of an Å off its own minimum, or still the last one's. One k-point can split bonds that should be equal, by as much as 6% for a soft centre in a narrow gap, and so a splitting of that size doesn't show a real distortion. A guest's move off its site may be false too. Orbitals are Kohn–Sham ones at the supercell's one k-point, which misses the band edges, and count from that functional's own valence-band top with no correction for the cell's charge, so they aren't transition levels. The nearest atoms needn't all be bonded.", "host_band_edges_on_r²SCAN's_structure_with_the_mean_potentials_aligned": {"r²SCAN": {"valence_band_top_eV": 0.0, "conduction_band_bottom_eV": 4.48}, "HSE06": {"valence_band_top_eV": -0.63, "conduction_band_bottom_eV": 4.59}}, "host_static_permittivity_in_r²SCAN_principal_values": [8.0, 8.0, 9.3], "r²SCAN": {"moments_and_shares": "within VASP's atomic spheres", "nearest_atoms_of_the_replaced_atom_Å": {"N": [1.88, 1.88, 1.89, 1.9]}, "by_charge": {"+2": {"no_atom_moved_in_this_functional": true, "nearest_atoms_Å": {"N": [1.93, 1.93, 1.94, 1.95]}, "guest_off_its_site_Å": 0.05, "largest_move_of_a_host_atom_Å": 0.08, "the_cell's_moment_μB": 0, "highest_filled_orbital": {"eV": -0.32, "percent_on_the_guest": 1}, "lowest_empty_orbital": {"eV": 3.13, "percent_on_the_guest": 77}}, "+1": {"nearest_atoms_Å": {"N": [1.98, 2.0, 2.02, 2.09]}, "guest_off_its_site_Å": 0.14, "largest_move_of_a_host_atom_Å": 0.17, "the_cell's_moment_μB": 1, "moment_on_the_guest_μB": 0.71, "highest_filled_orbital": {"eV": 2.66, "percent_on_the_guest": 78}, "lowest_empty_orbital": {"eV": 3.3, "percent_on_the_guest": 78}}, "0": {"nearest_atoms_Å": {"N": [2.06, 2.06, 2.08, 2.22]}, "guest_off_its_site_Å": 0.26, "largest_move_of_a_host_atom_Å": 0.25, "the_cell's_moment_μB": 2, "moment_on_the_guest_μB": 1.35, "highest_filled_orbital": {"eV": 2.96, "percent_on_the_guest": 78}, "lowest_empty_orbital": {"eV": 4.65, "percent_on_the_guest": 65}}, "-1": {"nearest_atoms_Å": {"N": [2.07, 2.11, 2.18, 2.19]}, "guest_off_its_site_Å": 0.19, "largest_move_of_a_host_atom_Å": 0.33, "the_cell's_moment_μB": 3, "moment_on_the_guest_μB": 1.59, "highest_filled_orbital": {"eV": 3.63, "percent_on_the_guest": 46}, "lowest_empty_orbital": {"eV": 4.67, "percent_on_the_guest": 68}}}}, "HSE06": {"moments_and_shares": "Hirshfeld's and Voronoi's, in our DFT code", "nearest_atoms_of_the_replaced_atom_Å": {"N": [1.88, 1.88, 1.89, 1.9]}, "by_charge": {"+2": {"nearest_atoms_Å": {"N": [1.92, 1.92, 1.93, 1.94]}, "guest_off_its_site_Å": 0.05, "largest_move_of_a_host_atom_Å": 0.08, "the_cell's_moment_μB": 0, "highest_filled_orbital": {"eV": -0.33, "percent_on_the_guest": 0}, "lowest_empty_orbital": {"eV": 4.18, "percent_on_the_guest": 55}}, "+1": {"nearest_atoms_Å": {"N": [1.97, 1.98, 2.01, 2.07]}, "guest_off_its_site_Å": 0.14, "largest_move_of_a_host_atom_Å": 0.15, "the_cell's_moment_μB": 1, "moment_on_the_guest_μB": 0.72, "highest_filled_orbital": {"eV": 2.62, "percent_on_the_guest": 60}, "lowest_empty_orbital": {"eV": 4.39, "percent_on_the_guest": 57}}, "0": {"nearest_atoms_Å": {"N": [2.04, 2.04, 2.06, 2.21]}, "guest_off_its_site_Å": 0.25, "largest_move_of_a_host_atom_Å": 0.23, "the_cell's_moment_μB": 2, "moment_on_the_guest_μB": 1.4, "highest_filled_orbital": {"eV": 3.02, "percent_on_the_guest": 60}, "lowest_empty_orbital": {"eV": 5.55, "percent_on_the_guest": 38}}, "-1": {"nearest_atoms_Å": {"N": [2.08, 2.1, 2.16, 2.2]}, "guest_off_its_site_Å": 0.19, "largest_move_of_a_host_atom_Å": 0.32, "the_cell's_moment_μB": 3, "moment_on_the_guest_μB": 1.79, "highest_filled_orbital": {"eV": 3.91, "percent_on_the_guest": 34}, "lowest_empty_orbital": {"eV": 5.51, "percent_on_the_guest": 41}}}}, "DD-RSH-CAM": {"moments_and_shares": "Hirshfeld's and Voronoi's, in our DFT code", "nearest_atoms_of_the_replaced_atom_Å": {"N": [1.88, 1.88, 1.89, 1.9]}, "by_charge": {"+2": {"nearest_atoms_Å": {"N": [1.92, 1.92, 1.93, 1.94]}, "guest_off_its_site_Å": 0.05, "largest_move_of_a_host_atom_Å": 0.09, "the_cell's_moment_μB": 0, "highest_filled_orbital": {"eV": -0.34, "percent_on_the_guest": 0}, "lowest_empty_orbital": {"eV": 5.16, "percent_on_the_guest": 55}}, "+1": {"nearest_atoms_Å": {"N": [1.97, 1.98, 2.01, 2.07]}, "guest_off_its_site_Å": 0.14, "largest_move_of_a_host_atom_Å": 0.15, "the_cell's_moment_μB": 1, "moment_on_the_guest_μB": 0.74, "highest_filled_orbital": {"eV": 2.52, "percent_on_the_guest": 59}, "lowest_empty_orbital": {"eV": 5.42, "percent_on_the_guest": 56}}, "0": {"nearest_atoms_Å": {"N": [2.04, 2.05, 2.06, 2.21]}, "guest_off_its_site_Å": 0.23, "largest_move_of_a_host_atom_Å": 0.23, "the_cell's_moment_μB": 2, "moment_on_the_guest_μB": 1.44, "highest_filled_orbital": {"eV": 2.97, "percent_on_the_guest": 61}, "lowest_empty_orbital": {"eV": 6.54, "percent_on_the_guest": 35}}, "-1": {"nearest_atoms_Å": {"N": [2.08, 2.1, 2.16, 2.21]}, "guest_off_its_site_Å": 0.18, "largest_move_of_a_host_atom_Å": 0.31, "the_cell's_moment_μB": 3, "moment_on_the_guest_μB": 1.83, "highest_filled_orbital": {"eV": 4.09, "percent_on_the_guest": 34}, "lowest_empty_orbital": {"eV": 6.53, "percent_on_the_guest": 39}}}}}, "structure": {"host": {"relaxed_in": "r²SCAN", "relaxed_by": "our DFT code", "cell": {"a": 10.019, "b": 6.231, "c": 7.364, "beta": 132.87}, "sites": [["Ga", "2a", 0, 0, 0], ["Al", "2a", 0.0854, 0, 0.6667], ["Al", "2a", 0.5012, 0, 0.0005], ["Al", "2a", 0.5827, 0, 0.666], ["Al", "4b", 0.2511, 0.2502, 0.5008], ["Al", "4b", 0.3348, 0.2494, 0.1681], ["N", "2a", 0.3109, 0, 0.0007], ["N", "2a", 0.3929, 0, 0.6667], ["N", "2a", 0.8052, 0, 1], ["N", "2a", 0.8928, 0, 0.6602], ["N", "4b", 0.0613, 0.2506, 0.5008], ["N", "4b", 0.1471, 0.2548, 0.1709]], "starting_structure": "an ordered model of a disordered alloy, made by putting other elements into a structure from the Materials Project or the Crystallography Open Database and relaxing it with the learned potential PET-OMat"}, "defect_in_r²SCAN": {"supercell_vectors_Å": [[-5.009, -6.231, -5.396], [5.009, -6.231, 5.396], [-5.01, -6.231, 5.398]], "the_16_nearest_atoms_from_the_guest_by_charge_Å": {"+2": [["N", 0.58, 0.03, -1.84], ["N", 0.59, 1.61, 0.89], ["N", 0.56, -1.62, 0.92], ["N", -1.95, 0.0, 0.0], ["N", 3.0, -0.01, 0.0], ["Al", 2.51, -1.59, 0.91], ["Al", 2.52, -0.01, -1.83], ["Al", 2.54, 1.58, 0.91], ["Al", -2.58, -1.61, 0.92], ["Al", -0.07, 3.18, -0.02], ["Al", -0.07, -1.58, 2.76], ["Ga", -0.08, 1.57, 2.77], ["Al", -0.06, 1.6, -2.75], ["Al", -2.59, 0.0, -1.85], ["Al", -0.07, -3.19, -0.02], ["Al", -2.61, 1.6, 0.92]], "+1": [["N", 0.48, -1.69, 0.93], ["N", 0.53, 1.72, 0.87], ["N", 0.52, 0.07, -1.96], ["N", -2.09, 0.01, -0.03], ["N", 2.89, 0.01, -0.03], ["Al", 2.41, -1.59, 0.88], ["Al", 2.44, 1.62, 0.88], ["Al", 2.42, 0.02, -1.89], ["Ga", -0.16, 1.6, 2.7], ["Al", -0.15, -1.58, 2.73], ["Al", -0.16, -3.18, -0.05], ["Ga", -0.16, -1.56, -2.79], ["Al", -0.16, 3.2, -0.05], ["Al", -2.66, -1.56, 0.88], ["Al", -0.15, 1.61, -2.79], ["Al", -2.68, 1.59, 0.87]], "0": [["N", 0.43, 1.76, 0.98], ["N", 0.41, 0.03, -2.02], ["N", 0.38, -1.77, 1.02], ["N", -2.22, 0.0, 0.0], ["N", 2.75, -0.01, 0.0], ["Al", 2.26, -1.62, 0.93], ["Al", 2.28, -0.01, -1.87], ["Al", 2.3, 1.61, 0.93], ["Al", -0.27, 3.17, 0.0], ["Ga", -0.29, 1.59, 2.74], ["Al", -0.27, -1.61, 2.75], ["Al", -0.27, 1.58, -2.76], ["Al", -0.27, -3.18, 0.01], ["Ga", -0.29, -1.59, -2.76], ["Al", -2.75, -1.56, 0.89], ["Al", -2.78, 1.55, 0.89]], "-1": [["N", 0.66, 0.23, -1.95], ["N", 0.6, -1.63, 1.2], ["N", -2.17, 0.14, 0.13], ["N", 0.59, 1.82, 1.07], ["Ga", -0.13, -1.44, -2.49], ["Al", -0.1, -2.95, 0.09], ["N", 2.96, 0.11, 0.12], ["Al", 2.44, -1.48, 1.05], ["Al", 2.49, 0.13, -1.74], ["Al", -2.61, 0.1, -1.68], ["Al", -2.59, -1.44, 1.01], ["Al", 2.43, 1.7, 1.03], ["Al", -0.09, 1.73, -2.66], ["Al", -0.08, -1.48, 2.89], ["Al", -0.09, 3.26, 0.13], ["Al", -2.64, 1.68, 1.03]]}}}, "notes": {"on all the methods": ["Charges from +2 to −4 were calculated, in a supercell of 64 atoms whose images lie 9.6 Å apart. There, at one mean-value k-point, away from Γ, VASP relaxed 177 defect structures with PBEsol, and then, with r²SCAN, the best at each charge that the defect held. A relaxation stops, often at its first step in the second functional, once it is predicted to gain under 4 meV more in the first or 8 meV in the second (16 after its first step), and that gain is counted. One that runs out of steps may have up to 50 meV left. The size correction (after Kumagai and Oba) uses a static permittivity of 8.0 to 9.3 by axis. Of the structures in PBEsol, 36 began from random distortions on the reported site, at charges of +2, +1, 0, −1 and −2. Where PBEsol left other forms near the best there, the lowest few were relaxed in r²SCAN too. Last, seven in PBEsol began from the best structure of a nearby charge. That stage found no clearly lower state that is counted. Since the first supercell's size can decide between close structures, two more of them, at a charge of −1, were relaxed in r²SCAN in a larger one too. No clearly lower state came of that. Each of three sites of Al had its own search through the charges. The numbers here are for the site Al4, on which the defect costs least in r²SCAN, to within 0.05 eV, at a charge of 0. Of the five sites that Al has, only three were calculated.", "The levels on the other sites are only for information, and are from r²SCAN's energies in the first supercell, counted from HSE06's valence-band top. On Al5 it costs 0.03 eV more in mid-gap, and has (+2/+1) at 2.81 eV; (+1/0) at 3.59 eV; (0/−1) at 5.11 eV. On Al3 it costs 0.07 eV more in mid-gap, and has (+2/+1) at 2.79 eV; (+1/0) at 3.56 eV; (0/−1) at 5.06 eV.", "Only the nearest neighbours are listed, so longer bonds may be left out.", "An element's sites are numbered in the order in which the structure lists them.", "Every value leaves out spin–orbit coupling, which in r²SCAN hardly changes the host's gap.", "The host was relaxed with its symmetry kept. On a coarser k-mesh that both codes took, VASP's gap with the supercell's PAW files differs from our DFT code's in HSE06 by −0.008 eV (−0.2%), and in DD-RSH-CAM by −0.045 eV (−0.7%). The conduction-band bottom is set by our DFT code's gap, so depths below it from VASP's cells would change by as much against VASP's own.", "DD-RSH-CAM's share of exact exchange comes from the electronic permittivity in r²SCAN, and wasn't made self-consistent. Fitted to the screening in the random-phase approximation on r²SCAN's bands, its inverse range is 1.44 Å⁻¹.", "The search can still miss a lower structure. In 91 settled defects of a random sample, twelve further random starting structures at each charge that they held lowered the least energy at some Fermi level by over 0.1 eV in 11, in r²SCAN's first supercell. The median of those falls was 0.4 eV (17% of the gap), and the largest 1.9 eV. Counting unstable charges too, 27 of 424 states fell by over 0.1 eV. This record's values include no such further random structures.", "To scale any error here, 0.1 eV is 1.9% of this crystal's gap in HSE06. The tests and other runs of ours that the methods' notes cite mostly used earlier builds of the programs."], "on r²SCAN": ["Aligned by the mean electrostatic potential, HSE06's valence-band top lies 0.63 eV below r²SCAN's, and its conduction-band bottom 0.11 eV above r²SCAN's, whose gap is 4.48 eV with the supercell's settings. Unless it is said below, a deep level stays put while those edges move, so its depth changes by that edge's shift.", "With r²SCAN, VASP also relaxed the states that are stable or nearly so in a larger supercell, of 128 atoms whose images lie 11.8 Å apart, and corrected them likewise. That changed their energies by +0.02 eV at +2, +0.03 eV at +1, +0.05 eV at 0 and +0.10 eV at −1. The results include those changes, while the structures and the relaxation that follows a capture are the first cell's. Any other charge takes the change of the nearest one that was repeated. Counting from the valence-band top, the first cell alone gave (+2/+1) at 2.85 eV; (+1/0) at 3.59 eV; (0/−1) at 5.13 eV.", "At a charge of +2, it has 4 N at 1.94 Å, where Al had 4 N at 1.89 Å. At a charge of +1, with one unpaired electron and 89% of the atoms' spin on one Nb, it has 4 N at 1.98 to 2.09 Å, where Al had 4 N at 1.89 Å. At a charge of 0, with two unpaired electrons and 90% of the atoms' spin on one Nb, it has 4 N at 2.06 to 2.22 Å, where Al had 4 N at 1.89 Å, and lies 0.3 Å off the site. At a charge of −1, with three unpaired electrons and 78% of the atoms' spin on one Nb, it has 4 N at 2.07 to 2.19 Å, where Al had 4 N at 1.89 Å.", "These energies put the crystal 2 meV per atom above its competing phases of other formulas, which is within the functional's error, so it is taken as level with them, which narrows the chemical potentials' range or fixes them.", "Of that relaxation, 0.22 eV is the correction for the cell's size, mostly for the ions' polarisation beyond it. The motion and its forces are only those within the cell. By the forces that set off that motion, the phonons' mean energy is 86 meV, and so the Huang–Rhys factor is 9.0. That makes the band 0.61 eV wide at half its height in the cold, and 0.63 eV at 300 K. The two states' parabolas cross 1.4 eV up, which is the classical barrier to capture without light. Any error in HSE06's gap passes into these energies. Stiff modes rule the phonons' mean energy, so the Huang–Rhys factor is a lower bound. This isn't the light of a transition within Nb's own d or f shells, which wasn't calculated. In our tests of an earlier version of this method in GaN, emission peaks were 0.15 to 0.9 eV too low, or 4 to 26% of its gap.", "Where Nb has a partly filled d or f shell, its levels are less sure, since r²SCAN misplaces such a shell.", "With the Fermi level at the valence-band top, the formation energy is 26.40 eV at a charge of −4. By these runs that charge is never stable, and in a larger cell the defect may not keep it.", "N₂ is taken as no richer than at 1000 K and 1 bar, and all else is at 0 K. With the Fermi level less than 1.48 eV above the valence-band top its energy is below zero, so it would form until it had pushed the Fermi level back.", "At a charge of −2 and −3, where it isn't stable, the last carriers may be the band's own, which only so small a cell holds near the defect. The size correction reaches 1.5 eV in the first supercell, so the energy at a charge of −3 is less sure. The level (0/−1) lies inside r²SCAN's own conduction band, and would leave the gap if it moved with that edge to HSE06's. The level (0/−1) lies so near the conduction-band bottom that the charge −1 may not be stable. HSE06 often makes so wide a gap too narrow, by a few tenths of an eV or, in the widest, by over 2 eV, so levels may lie further from one edge or both than is given, and one just inside the true gap may be missed. The edges' error also passes into the formation energies of charged states, and of those with a shallow or localised carrier.", "The chemical potentials rest on energies at 0 K in r²SCAN, by our DFT code, of the elements, the host and any competing phases, each relaxed within its symmetry and searched for lower magnetic states in small cells. Those phases were picked from lists of known and predicted crystals by earlier calculations and learned potentials' estimates, so one may have been missed. Unmeasured cells that seem to be only the host with a little of the guest weren't counted.", "The formation energy depends only on the difference between the two chemical potentials, and other pairs may give the same."], "on HSE06": ["Our DFT code then relaxed the perfect cell and nine of the defect's structures in HSE06, on the same lattice. The perfect cell's atoms moved by up to 0.01 Å, which gained 0.01 eV, and the defect's structures were given the same moves beforehand. The valence-band top and the gap of 5.23 eV are HSE06's by our DFT code for the crystal's own cell, whose atoms were relaxed likewise, but on a k-mesh and with its symmetry kept. That hardly changed the gap.", "At each structure's end our DFT code searched for a lower electronic state, with the net spin free. The atoms were held in that search, so it can miss a state that is lower only once they have moved. For the states that count it found none more than 0.03 eV lower.", "With r²SCAN, VASP also relaxed the states that are stable or nearly so in a larger supercell, of 128 atoms whose images lie 11.8 Å apart, and corrected them likewise. That changed their energies by +0.02 eV at +2, +0.03 eV at +1, +0.05 eV at 0 and +0.10 eV at −1. HSE06 wasn't run in that cell, and its energies at those charges are given the same changes. Any other charge takes the change of the nearest one that was repeated.", "As the Fermi level rises through the gap, the defect's charge goes from +2 to +1, then 0, then −1. (+2/+1) lies 2.71 eV above the valence-band top and 2.52 eV below the conduction-band bottom. (+1/0) lies 3.50 eV above the valence-band top and 1.73 eV below the conduction-band bottom. (0/−1) lies 5.12 eV above the valence-band top and 0.10 eV below the conduction-band bottom.", "At a charge of +2, it has 4 N at 1.93 Å, where Al had 4 N at 1.89 Å. At a charge of +1, with one unpaired electron and 72% of the atoms' spin on one Nb, it has 4 N at 1.97 to 2.07 Å, where Al had 4 N at 1.89 Å. At a charge of 0, with two unpaired electrons and 70% of the atoms' spin on one Nb, it has 4 N at 2.04 to 2.21 Å, where Al had 4 N at 1.89 Å, and lies 0.3 Å off the site.", "The defect's own relaxation in HSE06 gained 0.01 eV at +2, 0.03 eV at +1, 0.02 eV at 0, 0.01 eV at −1, 0.01 eV at −2, 0.01 eV at −3 and 0.02 eV at −4.", "At a charge of +1 the defect can capture a hole from the valence-band top, which frees 2.71 eV. The atoms then move, by 1.3 amu^½ Å in mass-weighted distance, and give 0.79 eV to phonons, so the emission peaks at 1.92 eV. Of that relaxation, 0.24 eV is the correction for the cell's size, mostly for the ions' polarisation beyond it. The motion and its forces are only those within the cell. By the forces that set off that motion, the phonons' mean energy is 88 meV, and so the Huang–Rhys factor is 9.0. That makes the band 0.62 eV wide at half its height in the cold, and 0.64 eV at 300 K. The two states' parabolas cross 1.2 eV up, which is the classical barrier to capture without light. Any error in HSE06's gap passes into these energies. Stiff modes rule the phonons' mean energy, so the Huang–Rhys factor is a lower bound. This isn't the light of a transition within Nb's own d or f shells, which wasn't calculated. This hybrid's light, as it's calculated here, wasn't checked against measurement.", "Where Nb has a partly filled d or f shell, its levels are less sure, since its starting structures and spins come from semilocal functionals, and a hybrid too can misplace such a shell.", "The level (0/−1) lies so near the conduction-band bottom that the charge −1 may not be stable. HSE06 often makes so wide a gap too narrow, by a few tenths of an eV or, in the widest, by over 2 eV, so levels may lie further from one edge or both than is given, and one just inside the true gap may be missed."], "on DD-RSH-CAM": ["Our DFT code then relaxed the perfect cell and eleven of the defect's structures in DD-RSH-CAM, on the same lattice. The perfect cell's atoms moved by up to 0.01 Å, which gained 0.00 eV, and the defect's structures were given the same moves beforehand. The valence-band top and the gap of 5.99 eV are DD-RSH-CAM's by our DFT code for the crystal's own cell, whose atoms were relaxed likewise, but on a k-mesh and with its symmetry kept. That hardly changed the gap. DD-RSH-CAM's share of exact exchange falls from 100% at short range to 23% at long range, which is the inverse of the crystal's electronic permittivity, and is half way between at 0.3 Å.", "At each structure's end our DFT code searched for a lower electronic state, with the net spin free. The atoms were held in that search, so it can miss a state that is lower only once they have moved. For the states that count it found none more than 0.03 eV lower.", "With r²SCAN, VASP also relaxed the states that are stable or nearly so in a larger supercell, of 128 atoms whose images lie 11.8 Å apart, and corrected them likewise. That changed their energies by +0.02 eV at +2, +0.03 eV at +1, +0.05 eV at 0 and +0.10 eV at −1. DD-RSH-CAM wasn't run in that cell, and its energies at those charges are given the same changes. Any other charge takes the change of the nearest one that was repeated.", "As the Fermi level rises through the gap, the defect's charge goes from +2 to +1, then 0, then −1. (+2/+1) lies 3.19 eV above the valence-band top and 2.80 eV below the conduction-band bottom. (+1/0) lies 4.00 eV above the valence-band top and 1.99 eV below the conduction-band bottom. (0/−1) lies 5.69 eV above the valence-band top and 0.29 eV below the conduction-band bottom.", "That puts (+2/+1) 2.37 eV, (+1/0) 1.62 eV and (0/−1) 0.05 eV below HSE06's conduction-band bottom.", "At a charge of +2, it has 4 N at 1.93 Å, where Al had 4 N at 1.89 Å. At a charge of +1, with one unpaired electron and 74% of the atoms' spin on one Nb, it has 4 N at 1.97 to 2.07 Å, where Al had 4 N at 1.89 Å. At a charge of 0, with two unpaired electrons and 72% of the atoms' spin on one Nb, it has 4 N at 2.04 to 2.21 Å, where Al had 4 N at 1.89 Å.", "The defect's own relaxation in DD-RSH-CAM gained 0.02 eV at +2, 0.03 eV at +1, 0.03 eV at 0, 0.02 eV at −1, 0.02 eV at −2, 0.02 eV at −3 and 0.03 eV at −4.", "At a charge of +1 the defect can capture a hole from the valence-band top, which frees 3.19 eV. The atoms then move, by 1.3 amu^½ Å in mass-weighted distance, and give 0.83 eV to phonons, so the emission peaks at 2.35 eV. Of that relaxation, 0.24 eV is the correction for the cell's size, mostly for the ions' polarisation beyond it. The motion and its forces are only those within the cell. By the forces that set off that motion, the phonons' mean energy is 89 meV, and so the Huang–Rhys factor is 9.3. That makes the band 0.64 eV wide at half its height in the cold, and 0.66 eV at 300 K. The two states' parabolas cross 1.7 eV up, which is the classical barrier to capture without light. Any error in DD-RSH-CAM's gap passes into these energies. Stiff modes rule the phonons' mean energy, so the Huang–Rhys factor is a lower bound. This isn't the light of a transition within Nb's own d or f shells, which wasn't calculated. This hybrid's light, as it's calculated here, wasn't checked against measurement.", "Where Nb has a partly filled d or f shell, its levels are less sure, since its starting structures and spins come from semilocal functionals, and a hybrid too can misplace such a shell."]}, "run_times": ["HSE06 single point, with a search for lower states, in our DFT code, 2 runs (64 atoms): 95 to 99 s each on 8 vCPUs (AMD EPYC, Intel Xeon).", "HSE06 relaxation, with a search for lower states, in our DFT code, 10 runs (64 atoms): 53 to 987 s each on 8 vCPUs (AMD EPYC, Intel Xeon).", "HSE06 band edges of the host in our DFT code (16 atoms): 16 s on 16 vCPUs (AMD EPYC).", "HSE06 relaxation of the host's own cell in our DFT code (16 atoms): 155 s on 8 vCPUs (Intel Xeon).", "HSE06 band edges of the host in our DFT code (16 atoms): 84 s on 8 vCPUs (Intel Xeon).", "DD-RSH-CAM single point, with a search for lower states, in our DFT code, 2 runs (64 atoms): 124 to 133 s each on 8 vCPUs (AMD EPYC, Intel Xeon).", "DD-RSH-CAM relaxation, with a search for lower states, in our DFT code, 12 runs (64 atoms): 70 to 1,764 s each on 8 vCPUs (AMD EPYC, Intel Xeon).", "DD-RSH-CAM band edges of the host in our DFT code (16 atoms): 28 s on 16 vCPUs (AMD EPYC).", "DD-RSH-CAM relaxation of the host's own cell in our DFT code (16 atoms): 94 s on 8 vCPUs (AMD EPYC).", "DD-RSH-CAM band edges of the host in our DFT code (16 atoms): 79 s on 8 vCPUs (AMD EPYC).", "HSE06 single point of a reference in our DFT code, 2 runs (1 atoms): 12 to 21 s each on 8 vCPUs (AMD EPYC).", "r²SCAN single point, with a search for lower states, in our DFT code, 5 runs (64 atoms): 20 to 84 s each on 8 vCPUs (AMD EPYC, Intel Xeon).", "r²SCAN single point of a reference in our DFT code, 2 runs (1 atoms): 3 to 9 s each on 8 vCPUs (AMD EPYC, Intel Xeon).", "G₀W₀ of the host in our DFT code (16 atoms): 24 s on 16 vCPUs (AMD EPYC).", "G₀W₀ of a doped supercell in our DFT code (64 atoms): 36 s on 16 vCPUs (AMD EPYC)."]}